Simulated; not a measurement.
{"material": "amorphous Al₄₄Ta₃₉Hf₁₇ oxide", "nominal_atomic_percent": {"Al": 14.79, "Hf": 5.71, "O": 66.39, "Ta": 13.11}, "how_its_cells_were_made": "The learned potential PET-MAD-S 1.6 cooled 6 melts of about 101 atoms (starting temperature 3800 to 4500 K) at 83 to 98 K/ps, with its pressure corrected to DFT's, to 45% of their starting temperature, and then to 300 K in a few ps. VASP, in r²SCAN+rVV10 without spin, then relaxed each glass's atoms and volume at 0 K. Springs kept the hot anions from pairing. So fast a quench leaves more disorder than a real glass has, and the composition may really crystallise or unmix.", "cells": 6, "density": {"method": "The volume that VASP's r²SCAN+rVV10 gave after the learned potential's quench.", "known_error": "It was 4% from the measured density (root mean square) in 45 oxide glasses and dense films.", "g_per_cm3": 6.61}, "thermal_conductivity": {"method": "Calculated by the harmonic theory of Allen and Feldman, in r²SCAN+rVV10 without spin, by our plane-wave PAW DFT code. That relaxed each cell's atoms again at its volume, to 0.003 eV/Å, and found its force constants by perturbation theory, at 500 eV and Γ. They were interpolated to 4×4×4 wavevectors, with the long-ranged forces of the Born charges. A mode's diffusivity sums its couplings to the others by the heat flux, and we gave that sum's delta function a Gaussian's standard deviation of 1.2 to 1.3 meV, which is four spacings of the lower half of the modes. The modes have Bose–Einstein statistics, and the structure is frozen at every temperature. Anharmonicity, the long free paths of sound waves, any electrons' heat and a film's interfaces are left out.", "known_error": "It usually reads low, and it failed its check on films. For about 55 bulk oxide glasses at room temperature, it gave a median 0.8 of the measured value, and 0.65 to 1.1 for eight in ten. About a quarter of those were measured as diffusivities, which we multiplied by our own heat capacities. For 19 oxide and nitride films the median was 0.8 too, but that range was 0.5 to 1.6, and it predicted the changes between one laboratory's films no better than assuming none. In–Zn and In–Ga–Zn oxides read 0.45 to 0.75, and no oxide of Hf or Zr could be checked. Other temperatures are nearly unchecked, and the cold values can be much lower still, as Si₃N₄'s was at 100 K.", "numerical_tests": "In tests on three to fourteen oxide cells each, other k-points, a higher cutoff or HSE06 moved the value at 300 K by under 2%. Twice the atoms moved Al₂O₃'s by 2%, and SiO₂'s by −1 ± 8%. VASP's force constants, with our own sum, agreed within 3% in two cells.", "at_300_k_w_per_m_k": 0.779, "its_standard_error_over_the_cells": 0.02, "by_cell_at_300_k_w_per_m_k": {"1": 0.743, "2": 0.759, "3": 0.811, "4": 0.739, "5": 0.797, "6": 0.827}, "thermal_diffusivity_at_300_k_mm2_per_s": 0.327, "by_temperature_w_per_m_k": {"100 K": 0.351, "150 K": 0.503, "200 K": 0.621, "250 K": 0.712, "300 K": 0.779, "400 K": 0.869, "500 K": 0.922, "600 K": 0.954}}, "minimum_thermal_conductivity": {"method": "Cahill and Pohl's formula, for comparison, with the speeds of sound from Voigt's averages of VASP's r²SCAN+rVV10 elastic constants. For those a learned potential proposed how the ions follow a strain.", "known_error": "For about 75 oxides and nitrides, the value at 300 K was a median 1.0 times the measured one, and 0.7 to 1.6 for eight in ten. Such cells' Young's moduli average about a fifth under the measured ones, so the speeds are probably a tenth low.", "longitudinal_and_transverse_speeds_km_per_s": [5.08, 2.73], "at_300_k_w_per_m_k": 0.98, "at_high_temperature_w_per_m_k": 1.1}, "thermodynamics": {"method": "Our harmonic sums over the same r²SCAN+rVV10 modes of our DFT code, at constant volume.", "known_error": "They weren't checked against measurements. They leave out anharmonicity, expansion, the glass transition and the configurational entropy.", "heat_capacity_j_per_g_k": {"100 K": 0.136, "150 K": 0.211, "200 K": 0.273, "250 K": 0.323, "300 K": 0.361, "400 K": 0.412, "500 K": 0.442, "600 K": 0.461}, "vibrational_entropy_at_300_k_j_per_k_and_mole_of_atoms": 17.5, "zero_point_energy_mev_per_atom": 78.8}, "vibrations": {"method": "Our sums over the same harmonic r²SCAN+rVV10 modes and Allen–Feldman diffusivities of our DFT code, with the cells pooled. A participation ratio is 1 where all atoms share a mode's energy equally.", "known_error": "They weren't checked against measurements. In four cells of various glasses, VASP's wavenumbers agreed within about 5 cm⁻¹ (root mean square). So small a cell describes the lowest band poorly, and overstates a localised mode's participation ratio.", "columns": ["per cent of the modes", "their mean diffusivity in mm²/s", "per cent of the conductivity at 300 K", "their mean participation ratio at Γ", "per cent of the infrared intensity at Γ, by the Born charges of every cell"], "by_wavenumber_per_cm": {"0 to 100": [7.8, 0.548, 18.5, 0.19, 0.6], "100 to 200": [14.8, 0.334, 20.6, 0.29, 3.1], "200 to 300": [14.9, 0.332, 19.1, 0.4, 10.0], "300 to 400": [13.8, 0.317, 15.2, 0.4, 14.0], "400 to 500": [12.2, 0.264, 9.7, 0.33, 13.8], "500 to 600": [11.0, 0.243, 6.8, 0.3, 18.5], "600 to 700": [8.9, 0.245, 4.5, 0.26, 16.1], "700 to 800": [6.9, 0.27, 3.1, 0.23, 11.9], "800 to 900": [5.8, 0.271, 2.0, 0.18, 7.5], "900 to 1000": [3.3, 0.171, 0.6, 0.09, 3.9], "1000 to 1100": [0.5, 0.086, 0.0, 0.03, 0.6]}}, "dielectric_response": {"method": "Perturbation theory in r²SCAN+rVV10 by our DFT code, on a shifted 2×2×2 mesh, with the ions' part from the harmonic modes at Γ. One soft mode can dominate that part in a cell, so these are medians over every cell.", "known_error": "These weren't themselves checked against measurements. In 356 oxide cells both constants were a median 2% above those of a method in VASP, whose static constant erred by about 25% against measured oxides. That one was 1.6 to 1.8 times too high for five of nine films with much La or Zr, and only 0.4 to 0.6 of the four highest measured constants, those of Nb₂O₅, SrTa₂O₆, LaLuO₃ and a bismuth borate.", "electronic_dielectric_constant": 3.78, "static_dielectric_constant": 14.4, "mean_born_charges_e": {"Al": 3.09, "Hf": 4.85, "O": -2.2, "Ta": 5.53}}, "run_times": ["r²SCAN+rVV10 relaxation, perturbation theory with a field and Allen–Feldman sums in our DFT code, 6 runs (98 to 102 atoms): 372 to 582 s each on 16 vCPUs (AMD EPYC)."]}